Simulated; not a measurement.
{"formula": "V12FeSi3", "space_group": "Pmmm", "property": "orbital make-up of the electronic states", "method": {"name": "r²SCAN, with Löwdin's projections of the states", "program": "our DFT code", "known_error": "In our tests on 61 crystals, our DFT code and VASP agreed within 0.05 eV on a centre and 1 point on a share nine times in ten, but another choice of orbitals often changes a share by 10 to 60% of itself, and typically moves a centre by 0.1 eV, or by 0.3 for an early metal's d and 0.7 for a metal's p."}, "notes": ["Our DFT code projects the states on free atoms' orbitals, made orthogonal by Löwdin's method, and our own script averages over energy, so counts and shares are approximate.", "A shell's centre is the mean energy of the middle 80% of its filled states, over all its element's atoms, and its marks are the means around their 10% and 90% points. Its count includes its share of the bonds, so a formally empty shell has one too.", "Energies are from the Fermi level, and states are counted down to −12 eV, or −17 for V 3d and Si 3p. A shell may have gaps between its marks, so its centre is a mean and needn't be a level. Weight in a distant band can pull a mark far out, and the centre too.", "Densities of states are of both spins, and are converged to about 5%, except beside narrow peaks and in dips. Those at the Fermi level are averaged over about 0.1 eV, so beside a steep edge they take in its tail.", "The rest of the states lies in shells that aren't named, such as most elements' outer s, or in no orbital, as between the atoms. Most metals' empty p shells aren't projected on, so their neighbours' counts and shares take in part of that weight.", "The remaining notes are on the crystal's structure and ground state.", "r²SCAN puts the magnetic metals Cr, Fe and Co too low in energy beside many of their compounds, so one that has been made can seem unstable, most of all where that element is among its competing phases.", "r²SCAN can give a metal moments that are too large, or that the real one lacks, and can choose the wrong order."], "caution": "The crystal's structure or ground state is in some doubt; see the notes after the results.", "structure": {"cell": {"a": 4.655, "b": 4.663, "c": 9.352}, "sites": [["V", "2m", 0, 0.2527, 0], ["V", "2n", 0, 0.2442, 0.5], ["V", "2s", 0.5, 0, 0.1177], ["V", "2s", 0.5, 0, 0.3702], ["V", "4x", 0.2525, 0.5, 0.2477], ["Fe", "1f", 0.5, 0.5, 0], ["Si", "1h", 0.5, 0.5, 0.5], ["Si", "2q", 0, 0, 0.2506]], "relaxed_in": "r²SCAN", "starting_structure": "a calculated one from the Alexandria database"}, "values": {"filled_shells": {"V 3d": {"electrons_per_atom": 4.0, "centre_eV": -1.67, "lower_mark_eV": -3.8, "upper_mark_eV": -0.3}, "Fe 3d": {"electrons_per_atom": 6.8, "centre_eV": -2.32, "lower_mark_eV": -3.5, "upper_mark_eV": -0.8}, "Si 3p": {"electrons_per_atom": 3.2, "centre_eV": -3.66, "lower_mark_eV": -5.3, "upper_mark_eV": -1.6}}, "states_at_the_fermi_level_per_eV_per_atom": 0.91, "mean_states_per_eV_per_atom_in_ranges_from_the_fermi_level": {"−1.5 to 0 eV": 1.17, "−0.3 to 0 eV": 1.07, "0 to 0.3 eV": 0.84, "0 to 1.5 eV": 0.75}, "shares_at_the_fermi_level_percent": {"V 3d": 84, "Fe 3d": 3, "Si 3p": 3, "the rest": 10}, "states_at_the_fermi_level_per_eV_per_atom_of_its_element": {"V 3d": 1.01, "Fe 3d": 0.5, "Si 3p": 0.14}}, "ground_state": {"method": "r²SCAN", "program": "our DFT code", "energy_above_hull_meV_per_atom": 3, "magnetic_order": "ferrimagnetic", "kind_of_order_is_decided_in_this_method": false}, "notes_on_the_results": {"notes": ["Within 1.5 eV of the Fermi level the density of states, per eV and atom and averaged over about 0.1 eV, is highest (1.33) at −1.05 eV. It stays above half of that from −2.48 to +0.68 eV, which reaches beyond those 1.5 eV. Within 1.5 eV of the Fermi level it is lowest (0.64) at +1.05 eV.", "The remaining notes are on the crystal's structure and ground state.", "The magnetic order is undecided, since the lowest states are too close to rank with confidence."]}, "run_times": {"this_property": ["Our DFT code, r²SCAN single point with density of states (16 atoms, 256 k-points, 1,372-point k-mesh for the density of states, spin-polarised): 2.4 min on 16 vCPUs (AMD EPYC)."]}}